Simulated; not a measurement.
{"formula": "YSnF7", "space_group": "P2_1/c", "property": "point defect", "of": {"defect": "interstitial Sn"}, "method": {"name": "r²SCAN supercell at one k-point, searched from several starting structures in PBEsol, corrected for its size, and set against HSE06's band edges", "program": "VASP 6.6.1, with our DFT code for the band edges and the permittivity, and pydefect 0.10.1 for the correction"}, "notes": ["Charges from +4 to 0 were calculated, in a supercell of 72 atoms whose images lie 10.5 Å apart. There, at one mean-value k-point, away from Γ, VASP relaxed 19 defect structures with PBEsol, and then, with r²SCAN, the best at each charge that the defect held. A relaxation stops, often at its first step in the second functional, once it is predicted to gain under 4 meV more in the first or 8 meV in the second, and that gain is counted. One that runs out of steps may have up to 50 meV left. The size correction (after Kumagai and Oba) uses a static permittivity of 5.8 to 6.6 by axis.", "The remaining notes are on the crystal's structure and ground state.", "The gap of a halide in r²SCAN is typically 25 to 35% too narrow, by our tests."], "caution": "Some of these results are doubtful; see the notes after them.", "values": {"host_band_gap_eV": 7.67, "stable_charges": [4, 2, 0], "further_charges_may_be_stable": true, "transition_levels": [{"charges": "+4/+2", "above_valence_band_eV": 1.73, "below_conduction_band_eV": 5.94}, {"charges": "+2/0", "above_valence_band_eV": 4.96, "below_conduction_band_eV": 2.71}], "formation_energy_with_fermi_level_at_valence_band_top_eV": {"+4": -11.31, "+3": -9.12, "+2": -7.85, "+1": -2.65, "0": 2.06}, "formation_energy_with_fermi_level_in_mid_gap_eV": -0.19, "growth_for_these_energies": {"favours_the_defect": "most", "chemical_potentials_from_elements_at_0_K_eV": {"Sn": -0.88}, "in_equilibrium_with": ["solid YF₃ from the Materials Project", "solid Sn₃F₈ from the Materials Project"]}, "opposite_growth": {"chemical_potentials_from_elements_at_0_K_eV": {"Sn": -9.35}, "in_equilibrium_with": ["F₂ gas at 1000 K and 1 bar", "solid YF₃ from the Materials Project"], "adds_to_formation_energy_eV": 8.47}, "capture_of_a_carrier": {"charge_before": 0, "captures": "hole", "zero_phonon_line_eV": 4.71, "relaxation_energy_eV": 1.75, "mean_phonon_energy_meV": 40, "huang_rhys_factor": 44.4, "classical_barrier_to_nonradiative_capture_eV": 1.25, "emission_peak_if_radiative_eV": 2.96, "emission_width_at_300_K_eV": 0.77}}, "structure": {"cell": {"a": 8.868, "b": 5.563, "c": 11.966, "beta": 117.62}, "sites": [["Y", "4e", 0.1866, 0.2416, 0.2654], ["Sn", "4e", 0.2719, 0.7433, 0.0431], ["F", "4e", 0.0226, 0.7415, 0.9462], ["F", "4e", 0.0327, 0.5864, 0.7332], ["F", "4e", 0.2558, 0.5448, 0.1741], ["F", "4e", 0.2723, 0.0252, 0.1426], ["F", "4e", 0.2782, 0.055, 0.4553], ["F", "4e", 0.2908, 0.5492, 0.4171], ["F", "4e", 0.479, 0.2268, 0.3605]], "relaxed_in": "r²SCAN", "starting_structure": "a calculated one from the Materials Project"}, "ground_state": {"method": "r²SCAN", "program": "our DFT code", "energy_above_hull_meV_per_atom": 0, "magnetic_order": "none"}, "notes_on_the_results": {"notes": ["Aligned by the mean electrostatic potential, HSE06's valence-band top lies 1.08 eV below r²SCAN's, and its conduction-band bottom 0.35 eV above r²SCAN's, whose gap is 6.24 eV with the supercell's settings. These values leave out spin–orbit coupling, which hardly changes the ground state's gap. Unless it is said below, a deep level stays put while those edges move, so its depth changes by that edge's shift.", "The level (+4/+2) takes more than one electron at once (negative U), and there the charge +3 lies 0.47 eV higher. The level (+2/0) takes more than one electron at once (negative U), and there the charge +1 lies 0.25 eV higher.", "At a charge of +2, it has 10 F at 2.39 to 2.91 Å. At a charge of +4, it has 8 F at 2.00 to 2.30 Å, and one F atom has moved 1.1 Å towards it. At a charge of 0, it has 5 F at 2.15 to 2.51 Å, and one F atom has moved 1.3 Å away from it.", "From its element at 0 K, whatever else that would form, it costs 0.88 eV less.", "At a charge of 0 the defect can capture a hole from the valence-band top, which frees 4.71 eV. The atoms then move, by 5.6 amu^½ Å in mass-weighted distance, and give 1.75 eV to phonons, so the emission peaks at 2.96 eV. Of that relaxation, 0.45 eV is the correction for the cell's size, mostly for the ions' polarisation beyond it. The motion and its forces are only those within the cell. By the forces that set off that motion, the phonons' mean energy is 40 meV, and so the Huang–Rhys factor is 44. That makes the band 0.62 eV wide at half its height in the cold, and 0.77 eV at 300 K. The two states' parabolas cross 1.2 eV up, which is the classical barrier to capture without light. Any error in HSE06's gap passes into these energies. This capture is at the level (+1/0), 4.71 eV above the valence-band top and 2.96 eV below the conduction-band bottom. That isn't among the levels above, since the state at a charge of +1 misses being stable by 0.25 eV where it comes nearest. In that state, with one unpaired electron and 52% of the atoms' spin on one Sn, it has 6 F at 2.24 to 2.67 Å. Stiff modes rule the phonons' mean energy, so the Huang–Rhys factor is a lower bound. The hole is taken from its band's edge, though by this method it first traps itself in this crystal, by 1.95 eV, which would lower the zero-phonon line by as much. In our tests in GaN, this method's emission peaks were 0.15 to 0.9 eV too low.", "No run was made at a negative charge, since the search stops where PBEsol shows no level of the defect's own for more electrons, so such a state isn't ruled out.", "F₂ is taken as no richer than at 1000 K and 1 bar, and all else is at 0 K. With the Fermi level less than 3.93 eV above the valence-band top its energy is below zero, so it would form until it had pushed the Fermi level back.", "The size correction reaches 5.7 eV, so the energy at a charge of +4, +3 and +2 is less sure. By this method, the last hole at a charge of +4 is bound hardly more deeply, if at all, than one that traps itself in the perfect crystal, which gains 1.95 eV with its self-interaction avoided. So it may belong or pass to the host, and that charge may not be stable. Each charge's spin was chosen at a k-point that splits degenerate levels, and in PBEsol unless another came close there, so a higher one may be the true one. Only its likeliest places were calculated, so a lower one may have been missed. Only the nearest neighbours are listed, so longer bonds may be left out. HSE06 often makes so wide a gap too narrow, by a few tenths of an eV or, in the widest, by over 2 eV, so levels may lie further from one edge or both than is given, and one just inside the true gap may be missed. The edges' error also passes into the formation energies of charged states, and of those with a shallow or localised carrier."], "on_the_method": {"known_error": "This sort of defect wasn't checked systematically, but donors' levels deeper than 0.1 eV were 0.4 eV from measured ones on average, and anion vacancies' 0.6 eV; formation energies were 0.5 eV off for Schottky and Frenkel pairs, nearly all in halides, and a like calculation of neutral oxygen vacancies was 0.8 eV off."}}, "run_times": {"this_property": ["Our DFT code, r²SCAN single point (36 atoms, 24 k-points): 19 s on 4 vCPUs (Intel Xeon).", "Our DFT code, HSE06 single point (36 atoms, 12 k-points): 1.7 min on 16 vCPUs (Intel Xeon).", "Our DFT code, r²SCAN single point with band energies (36 atoms, 48 k-points, bands at 4 k-points): 18 s on 16 vCPUs (Intel Xeon).", "Our DFT code, r²SCAN DFPT Γ-point phonons, permittivity and Born charges with their ground state (36 atoms, 24 k-points, further k-points of its own for the field's response): 2.0 min on 16 vCPUs (AMD EPYC).", "pydefect, finite-size charge corrections, 20 runs: 2 to 3 s each on 4 vCPUs (AMD EPYC), summing to 46 s.", "Its runs, timed or not, include those on the perfect crystal, and any on an element, but not those behind its hull of competing phases."]}}